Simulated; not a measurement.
{"property": "adsorption energy", "adsorbate": "SiH2Cl2", "adsorbate_name": "dichlorosilane", "adsorbate_formula": "H2Cl2Si", "surface": "bare amorphous InGaZnO₄", "series": ["Adsorption of the chlorosilanes on bare amorphous InGaZnO₄, changing the number of Cl"], "definition": "The energy of the slab with one adsorbate, less those of the relaxed clean slab and the free adsorbate, so that a negative one means binding. It has no zero-point, thermal or spin–orbit term.", "method": "Plane-wave PAW DFT, with a dipole correction and Gaussian smearing of 0.01 eV, extrapolated to none. r²SCAN+rVV10 relaxed the slabs at a cutoff of 570 eV with the Γ point. rev-vdW-DF2, RPBE-D3, HSE06-D3 and ωB97M-V are self-consistent single points on those structures, at 510 eV (570 for ωB97M-V). D3 is the dftd3 library's, with zero damping for RPBE and Becke–Johnson damping for HSE06. The free adsorbate is in a box, at Γ. The DFT code's cutoffs are the middle of a smooth edge, and its single points have its search for lower electronic states. The slab's runs have no spin, and that with the adsorbate was tested for a magnetic state.", "slab": "The slab was cut from a glass that the learned potential PET-MAD-S 1.6 quenched from the melt, and that r²SCAN+rVV10 relaxed to zero stress. Its lower part is held, and carries three split water molecules. That potential placed the water, and annealed the slab, and r²SCAN+rVV10 then chose among several forms. Its cell has 51 O, 12 Zn, 12 In, 12 Ga and 6 H, and one adsorbate on one side, which is 0.86 per nm².", "search": "The learned potential PET-MAD with D3 proposed poses from 80 starts and 48 further moves, and a second search proposed other sites for a product. DFT took a few steps in 20 trials, and went on to relax 4. The search was for the whole molecule, and didn't look for its reactions, whose products may lie much lower. One of DFT's starts was a structure from a separate study on the same slab. Starts were put in contact, so a barrier may lie between the gas and a structure here.", "known_errors": "Against 25 measured energies of small molecules on bare MgO, TiO₂ and ZnO, r²SCAN+rVV10 passed our check. It missed them by 0.12 eV on average (20% of their mean), always binding too strongly, and changes between like cases by 0.08 eV (23%). The other methods' errors in the energies were 9% in rev-vdW-DF2, 17% in RPBE-D3, 24% in HSE06-D3 and 19% in ωB97M-V. None of those adsorbates had Cl or Si, so this case counts as unchecked. In 76 adsorptions of molecules on silicon and, less often, its oxide and nitride, mostly weak ones, the mean differences from our values corrected to CCSD(T) were 8% (0.05 eV) for r²SCAN+rVV10, 10% for rev-vdW-DF2, 12% for ωB97M-V, 15% for RPBE-D3 and 17% for HSE06-D3. In 70 random cases, two searches that were at least as thorough as this one differed by over 0.05 eV in five (by up to 1.2 eV, or about 50%), and in a sixth only one of them found a minimum with the molecule whole. So a lower structure is missed in a few per cent or more. In 25 cases, 1.3 to 2 times the area moved the energy by 0.02 eV on average (1%), and 0.19 at most. In 27 cases on nine crystalline faces, a slab half as thick again moved it by 0.01 eV on average (1%) and 0.08 at most, but on rutile TiO₂(110) the thickness moved it by up to 0.3 eV (12%). ", "notes": ["This is one patch of 1.2 nm² of one glass, whose sites differ from each other and from other patches'."], "adsorption_energy_eV": {"r²SCAN+rVV10": -1.21, "rev-vdW-DF2": -0.99, "RPBE-D3": -0.87, "HSE06-D3": -1.28, "ωB97M-V": -1.22}, "agreement": "The 5 functionals agree on the sign. They span 0.41 eV, or 34% of r²SCAN+rVV10's value.", "lower_product_from_another_start": {"about": "So in r²SCAN+rVV10 the whole adsorbate is at best metastable. The barrier to this wasn't calculated and may be high, and other products may lie lower.", "binding": "It is split into ClH2Si (bonded to the surface's O and Zn) and Cl (bonded to the surface's Ga). Within the adsorbate 1 Si–Cl bond opened. Within the slab 1 Ga–O bond opened.", "energy_from_the_same_zero_eV": {"r²SCAN+rVV10": -2.95, "rev-vdW-DF2": -2.51, "RPBE-D3": -2.4, "HSE06-D3": -3.03, "ωB97M-V": -2.99}}, "log10_of_the_desorption_rate_per_s": {"about": "Only an estimate, which takes the binding energy for the barrier. Its prefactor of 1e16 per second is assumed, and could be off by two or three powers of ten. Each 0.1 eV of error in the energy is about another, and r²SCAN+rVV10 mostly binds too strongly, so the true rate is probably higher, and may lie outside the range. A reaction may come first.", "150 °C": {"r²SCAN+rVV10": 2, "range_over_the_functionals": [1, 6]}, "300 °C": {"r²SCAN+rVV10": 5, "range_over_the_functionals": [5, 8]}}, "in_r²SCAN+rVV10": {"geometry": {"about": "A bond here is a distance within 0.4 Å of the sum of two covalent radii, or 0.3 Å with H.", "binding": "Its Si is bonded to 1 O of the surface; 1 of its Cl is bonded to 1 Zn of the surface.", "bonds_to_the_surface": {"adsorbate Si (which had bonds to 2 Cl and 2 H) to surface O (which had bonds to 2 Ga)": {"ang": [1.84], "bond_index_ICOBI": [0.47]}, "adsorbate Cl (which had bonds to 1 Si) to surface Zn (which had bonds to 3 O)": {"ang": [2.34], "bond_index_ICOBI": [0.23]}}, "height_of_its_lowest_Cl_over_the_outermost_O_ang": 0.5, "its_most_changed_bonds_free_and_adsorbed_ang": {"Si–Cl": [[2.04, 2.285], [2.04, 2.13]], "Si–H": [[1.473, 1.482], [1.473, 1.478]]}, "largest_move_in_the_slab_but_for_H_ang": {"Zn": 0.35}, "shortest_distance_to_its_periodic_images_ang": 7.78}, "parts_of_the_energy_eV": {"straining_the_slab": 0.5, "straining_the_adsorbate": 1.36, "joining_the_two_in_those_shapes": -3.07}, "rVV10's_term_within_the_whole_eV": -0.24, "bader_charges_e": {"net_on_the_adsorbate's_atoms": 0.11, "at_its_closest_bonds_before_and_after": {"adsorbate Si (which had bonds to 2 Cl and 2 H)": [2.91, 2.93], "surface O (which had bonds to 2 Ga)": [-1.22, -1.4], "adsorbate Cl (which had bonds to 1 Si)": [-0.78, -0.7], "surface Zn (which had bonds to 3 O)": [1.28, 1.29]}}, "dipole_of_the_free_adsorbate_debye": 1.12, "shift_of_the_vacuum_level_on_adsorption_eV": 0.61, "vibrations": {"about": "Harmonic and unscaled. The slab is fixed but for atoms bonded to the adsorbate (unless 6.5 or more times as heavy as their partner), so some modes are partly the slab's. The zero-point change is with all of it fixed. The adsorbed list has only modes with over 12% of their kinetic energy on the adsorbate, so it may lack the Si–O stretching against the surface, in which mostly the slab's lighter atom moves. Modes against the surface are rough, and those under 100 cm⁻¹ aren't listed.", "free_per_cm": [2277, 2264, 956, 874, 713, 596, 584, 522, 186], "adsorbed_per_cm": [2227, 2170, 1086, 1055, 722, 626, 556, 471, 439, 320, 279, 256, 227, 213, 198, 168, 124], "change_of_zero_point_energy_on_adsorption_eV": 0.03}, "other_relaxed_structures": [{"binding": "1 of its Cl is bonded to 1 Zn of the surface.", "closest_bonds": ["adsorbate Cl (which had bonds to 1 Si) to surface Zn (which had bonds to 3 O), 2.53 Å"], "energy_from_the_same_zero_eV": -0.98}], "structure": {"about": "In Å, from the slab's nearest atom, with z along the outward normal.", "cell_ang": [[10.829, 0.0, 0.0], [0.318, 10.751, 0.0], [0.0, 0.0, 32.0]], "adsorbate": ["Si 0.23 0.77 1.66", "H 0.60 -0.58 2.15", "H -1.02 1.51 1.38", "Cl 2.05 1.89 0.87", "Cl 0.50 1.68 3.56"], "nearest_atoms_of_the_slab": ["O 0.00 0.00 0.00", "Zn 1.86 2.88 -1.24", "Ga -0.47 0.98 -1.55", "Ga 1.14 -1.18 -0.93", "O 3.17 1.62 -2.16", "Zn 4.11 0.15 -1.12", "O 2.95 -1.14 -0.51", "O 0.00 2.69 -1.81", "O 2.19 4.71 -1.61", "O 0.79 -0.18 -2.41"]}}, "orbital_levels_from_the_vacuum_eV": {"about": "A thin slab's edges differ from a thick crystal's, and may be those of either face. An empty level within 1.2 eV of the vacuum is left out.", "r²SCAN+rVV10": {"clean_slab_over_the_whole_zone": {"highest_filled": -7.22, "lowest_empty": -5.28}, "free_adsorbate": {"highest_filled": -8.08}, "with_the_adsorbate_on_the_mesh": {"highest_filled": -7.73, "lowest_empty": -5.86, "shares_of_those_on_the_adsorbate": [0.97, 0.01]}}, "HSE06": {"clean_slab_over_the_whole_zone": {"highest_filled": -8.01, "lowest_empty": -4.99}, "free_adsorbate": {"highest_filled": -8.72}, "with_the_adsorbate_on_the_mesh": {"highest_filled": -8.37, "lowest_empty": -5.6, "shares_of_those_on_the_adsorbate": [0.97, 0.01]}}}, "runs_below": "They are those on the slab with its adsorbate, and any that ran out of memory. The references' had like inputs, and are left out with their warnings. The first steps were stopped after six on purpose, which the DFT code can call a failure.", "run_times": ["search for poses with the learned potential PET-MAD-S 1.6.0 and D3 (98 atoms): 1,050 s on 16 vCPUs (AMD EPYC).", "r²SCAN+rVV10 first steps from several poses in the DFT code, 6 runs (98 atoms): 167 to 376 s each on 8 vCPUs (AMD EPYC).", "r²SCAN+rVV10 relaxation, 4 runs (98 atoms): 35 to 495 s each on 8 vCPUs (AMD EPYC).", "relaxations with a learned potential, and not DFT (98 atoms): 28 s on one shared H100.", "r²SCAN+rVV10 forces at displaced structures, for vibrations, in the DFT code (98 atoms): 2,261 s on 8 vCPUs (Intel Xeon).", "r²SCAN+rVV10 single point, 3 runs (98 atoms): 100 to 182 s each on 8 vCPUs (AMD EPYC).", "rev-vdW-DF2 and RPBE single points, 2 runs (98 atoms): 33 to 48 s each on 8 vCPUs (AMD EPYC).", "HSE06 single point (98 atoms): 394 s on 8 vCPUs (AMD EPYC).", "run in the DFT code that needed more memory: 331 s on 8 vCPUs (AMD EPYC).", "ωB97M-V single point (98 atoms): 415 s on 16 vCPUs (AMD EPYC).", "HSE06 single point (98 atoms): 16 s on one H200.", "ωB97M-V single point (98 atoms): 21 s on one H100."]}